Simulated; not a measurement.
{"formula": "SrCaAu4In2", "space_group": "R-3m", "property": "Mössbauer parameters", "of": {"nucleus": "197Au"}, "method": {"name": "r²SCAN", "program": "dft", "known_error": "Those of linear gold(I) were 11 to 38% too small, and those of square-planar gold(III) up to 1.9 mm/s off, most of all where the measured one is near zero."}, "notes": ["Spin–orbit coupling is left out, which can move the gradients at and beside Au and In. In our tests it moved some heavy elements' by next to nothing, and Bi's in Bi₂Se₃ by over half.", "The line was fitted to shifts from −1.47 to +2.45 mm/s, so one outside that range may be further off."], "caution": "The crystal's structure or ground state is in some doubt; see the notes after the results.", "values": {"sites": {"Au1": {"isomer_shift_mm_per_s": null, "quadrupole_splitting_mm_per_s": 1.72, "Vzz_1e21_V_per_m2": 16.2, "asymmetry": 0, "Vzz_axis": "along c"}, "Au2": {"isomer_shift_mm_per_s": null, "quadrupole_splitting_mm_per_s": 2.22, "Vzz_1e21_V_per_m2": 20.9, "asymmetry": 0, "Vzz_axis": "along c (towards a neighbouring Ca)"}}}, "structure": {"cell": {"a": 4.763, "c": 29.044}, "sites": [["Sr", "3a", 0, 0, 0], ["Ca", "3b", 0, 0, 0.5], ["Au", "6c", 0, 0, 0.1131], ["Au", "6c", 0, 0, 0.396], ["In", "6c", 0, 0, 0.2449]], "relaxed_in": "r²SCAN", "starting_structure": "a calculated one from the Alexandria database"}, "ground_state": {"method": "r²SCAN", "program": "dft", "energy_above_hull_meV_per_atom": 63, "magnetic_order": "none"}, "notes_on_the_results": {"notes": ["The parameters are for atoms at rest. Velocities are for the γ ray of 77.3 keV. The splitting has the sign of eQVzz, for the ground level's tabulated quadrupole moment Q of +547 mb (Stone, IAEA, INDC(NDS)-0833, 2021). A site's number counts its element's sites in the structure's order.", "At Au1 the isomer shift comes out as +4.31 mm/s.", "At Au2 the isomer shift comes out as +4.65 mm/s.", "By Löwdin's projections in the DFT code, Au1's d orbitals hold 9.70 electrons, and dxy + dx²−y² − (dxz + dyz)/2 − dz² is −0.04, with z along the axis of Vzz; Au2's d orbitals hold 9.69 electrons, and dxy + dx²−y² − (dxz + dyz)/2 − dz² is −0.03, with z along the axis of Vzz. These counts move charge from anions to cations, so they compare only between sites with like neighbours, and to about 0.03 electron. A positive imbalance makes Vzz more positive, but uneven p orbitals, which aren't counted, often outweigh it.", "The isomer shift is against a source in Pt, from the density at the nucleus by a straight line that is fitted to the measured shifts of 12 sites. It misses those by nearly a fifth of their range, so the shift isn't given as a value.", "The remaining notes are on the crystal's structure and ground state.", "The crystal's relaxation moved far from the starting structure."]}, "run_times": {"this_property": ["r²SCAN single point with electric field gradients (8 atoms, 2,646 k-points): 96 s on 4 vCPUs (Intel Xeon).", "r²SCAN single point with electric field gradients on a coarser k-mesh as a check (8 atoms, 1,323 k-points): 36 s on 4 vCPUs (Intel Xeon).", "r²SCAN single point (8 atoms, 512 k-points): 24 s on 4 vCPUs (AMD EPYC).", "Together these used 10 vCPU-minutes."]}}